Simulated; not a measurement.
{"formula": "UIrGe2", "space_group": "Immm", "property": "magnetic ground state among collinear orders", "method": {"name": "r²SCAN", "program": "dft", "known_error": "On compounds of Ce, Yb and the actinides in our tests, it told rightly whether a magnet has a net moment or is an antiferromagnet in 29 of 41, and gave moments to 30 of 43 that have no magnetic order. Its competing phases and elements may have used any of our builds. Put on one zero, their energies agreed within 0.13 meV per atom in nine of ten, but about one magnetic run in fifty ended in another state."}, "notes": ["The moments are spins alone, and a site's is that within a sphere whose radius is about 0.4 of its atom's shortest bond.", "A label such as U1 counts that element's sites, in the structure's order.", "The values with spin–orbit coupling rest on a further run, with no atom moved and the spins started along c. All the others leave it out. A small change in an actinide's spin doesn't show that the coupling matters little.", "A partly filled 5f shell has several states in r²SCAN, and a calculation can end in one that is up to 0.1 eV per atom above the lowest, with another gap and another ranking of the magnetic orders. In our tests, r²SCAN's volumes for metals with moments on uranium ran from 4% too small to 7% too large.", "The moments on uranium are the spins alone, without the orbital moment, which opposes the spin and is usually as large or larger. The real moments on uranium, and their order, may be quite different, and in many such metals they vanish.", "The fillings of the 5f orbitals in these states weren't compared, so some of the difference between them may not be a coupling of the spins.", "DFT can miss strong correlation in the 5f bands of uranium, so the real states at the Fermi level may be quite different.", "r²SCAN can give a metal moments that are too large, or that the real one lacks, and can choose the wrong order."], "caution": "Some of these results are doubtful; see the notes after them.", "structure": {"cell": {"a": 4.303, "b": 8.834, "c": 16.218}, "sites": [["U", "4g", 0, 0.2444, 0], ["U", "4i", 0, 0, 0.2067], ["Ir", "8l", 0, 0.2486, 0.3555], ["Ge", "4i", 0, 0, 0.4249], ["Ge", "4j", 0.5, 0, 0.0751], ["Ge", "8l", 0, 0.3436, 0.2003]], "relaxed_in": "r²SCAN", "starting_structure": "a calculated one from the Materials Project"}, "values": {"magnetic_order": "antiferromagnetic", "kind_of_order_is_decided_in_this_method": true, "net_moment_μB_per_formula_unit": 0.0, "site_moments_μB": {"U1": [2.44, -2.44], "U2": [2.16, -2.16]}, "with_spin_orbit": {"sizes_of_spin_moments_μB": {"U": {"from": 1.93, "to": 2.27}}}, "without_it_on_the_same_k_points": {"sizes_of_spin_moments_μB": {"U": {"from": 2.16, "to": 2.44}}}, "list_of_orders": [{"order": "the ground state's order (spins opposed in half of the U1–U2 pairs at 3.95 Å, all of the U1–U1 pairs at 4.34 Å, all at 4.53 Å and half of the U2–U2 pairs at 5.11 Å)", "energy_meV_per_magnetic_atom": -28}, {"order": "spins opposed in half of the U1–U2 pairs at 3.95 Å, all of the U1–U1 pairs at 4.34 Å, none at 4.53 Å and half of the U2–U2 pairs at 5.11 Å", "energy_meV_per_magnetic_atom": -20}, {"order": "spins opposed in half of the U1–U2 pairs at 3.95 Å, none of the U1–U1 pairs at 4.34 Å, all at 4.53 Å and none of the U2–U2 pairs at 5.11 Å", "energy_meV_per_magnetic_atom": -17.1}, {"order": "spins opposed in all of the U1–U2 pairs at 3.95 Å, none of the U1–U1 pairs at 4.34 Å, all at 4.53 Å and half of the U2–U2 pairs at 5.11 Å", "energy_meV_per_magnetic_atom": -8.6}, {"order": "parallel spins", "energy_meV_per_magnetic_atom": 0}]}, "ground_state": {"method": "r²SCAN", "program": "dft", "energy_above_hull_meV_per_atom": 0}, "notes_on_the_results": {"notes": ["By their coarse meshes of k-points, the list's energies can be several meV off.", "Spins are opposed in half of the U1–U2 pairs at 3.99 Å and in all of the U1–U1 pairs at 4.30 Å.", "This is the lowest state found from 19 collinear starts. The list's distances and energies, per U, are from rougher runs with fewer k-points, on the structure relaxed from parallel spins. With the two compared states relaxed and with the full k-points, this state lies 42 meV per U below parallel spins. The list leaves out further states, from −16.7 up.", "In its magnetic order, a distortion strains the crystal by up to 0.7% and shifts atoms by up to 0.05 Å, which is averaged out in the structure that is given."]}}